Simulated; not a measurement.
{"material": "amorphous C₉₀B₅N₅ at 3.092 g/cm³", "nominal_atomic_percent": {"B": 5.0, "C": 90.0, "N": 5.0}, "how_its_cells_were_made": "Learned potentials (NEPs) cooled 6 melts of about 100 atoms (starting temperature 5000 to 6000 K) at 43 to 210 K/ps, at the stated density. Of several coolings of each, the amorphous one of lowest energy was annealed by the learned potential PET-MAD. The amorphous ones were 6 from NEP89. VASP, in r²SCAN+rVV10 without spin, then relaxed each glass's atoms at 0 K. Springs hindered gas molecules from forming while it was hot. The density is an input. So fast a quench leaves far more dangling bonds than a real film has, and the composition may really crystallise or unmix.", "cell": "Number 2 of 6. One cell's values scatter about the glass's.", "atoms_in_the_cell": {"B": 5, "C": 90, "N": 5}, "structure": {"method": "A learned potential's quench, last relaxed in r²SCAN+rVV10 by our DFT code.", "cubic_cell_side_angstrom": 8.65, "positions_angstrom": {"B": [[1.31, 5.5, 5.36], [3.14, 3.94, 0.59], [6.26, 1.56, 5.27], [4.39, 2.93, 4.65], [1.27, 3.78, 4.96]], "C": [[5.49, 0.47, 6.02], [3.42, 4.86, 1.9], [7.31, 3.53, 7.2], [3.47, 6.93, 4.64], [5.85, 7.92, 8.6], [6.38, 5.36, 8.5], [2.45, 2.22, 1.74], [6.96, 7.59, 7.53], [0.43, 0.08, 1.64], [3.68, 2.08, 2.26], [6.58, 3.49, 3.51], [2.13, 2.54, 5.38], [3.48, 2.78, 5.98], [0.91, 4.57, 8.02], [0.28, 6.43, 1.06], [3.13, 8.39, 6.8], [5.82, 6.5, 5.55], [7.4, 4.08, 5.9], [7.06, 3.23, 0.99], [0.91, 3.55, 0.31], [4.98, 4.87, 2.08], [5.35, 1.77, 0.26], [6.82, 8.0, 1.21], [2.34, 5.96, 4.1], [8.41, 3.3, 5.1], [0.89, 7.79, 4.03], [1.55, 3.91, 3.36], [8.43, 6.08, 5.26], [3.34, 6.9, 6.25], [0.09, 2.28, 2.62], [3.52, 7.08, 0.68], [4.73, 2.75, 7.98], [6.35, 6.9, 2.14], [6.38, 7.85, 6.06], [7.9, 2.22, 7.18], [4.39, 0.59, 6.98], [2.3, 1.72, 7.79], [4.97, 5.53, 7.84], [0.22, 4.31, 2.65], [8.48, 7.41, 4.83], [8.2, 8.49, 8.0], [2.69, 8.26, 0.61], [8.6, 1.99, 5.92], [4.1, 4.18, 8.03], [8.04, 3.25, 3.57], [2.13, 2.69, 0.36], [3.16, 8.27, 4.28], [5.87, 3.46, 2.07], [1.53, 2.43, 2.93], [3.6, 1.82, 3.7], [2.92, 6.18, 1.47], [3.81, 1.95, 7.14], [5.23, 0.13, 3.19], [0.2, 5.92, 8.21], [7.22, 5.91, 2.78], [6.84, 4.01, 8.41], [1.67, 6.81, 1.94], [4.05, 4.43, 4.28], [3.27, 4.11, 6.71], [0.99, 6.81, 7.29], [7.68, 1.03, 5.29], [1.47, 1.71, 6.38], [1.76, 8.23, 1.58], [4.83, 6.72, 0.19], [1.77, 0.27, 6.06], [4.94, 6.63, 4.18], [4.09, 0.5, 3.91], [6.55, 5.01, 3.81], [8.3, 0.97, 2.25], [0.93, 8.23, 7.33], [5.52, 7.49, 3.16], [8.35, 5.6, 2.2], [2.3, 0.18, 8.01], [5.04, 2.13, 1.79], [7.04, 5.41, 5.26], [8.27, 7.82, 0.83], [1.85, 0.2, 4.53], [6.86, 1.75, 0.56], [4.74, 5.91, 6.4], [4.04, 4.82, 5.7], [8.58, 3.37, 1.46], [1.92, 4.74, 6.87], [6.92, 0.78, 1.73], [2.15, 1.71, 4.1], [2.09, 6.18, 6.66], [5.09, 5.25, 3.6], [7.58, 8.32, 5.3], [5.65, 5.92, 1.19], [2.82, 4.71, 3.34], [7.75, 1.3, 8.13]], "N": [[5.86, 2.78, 4.62], [5.0, 0.44, 8.39], [7.38, 6.18, 7.82], [1.42, 6.69, 3.32], [5.81, 1.13, 2.5]]}}, "density": {"method": "It's an input.", "g_per_cm3": 3.09}, "pressure": {"method": "The static pressure at that density, in r²SCAN+rVV10 by our DFT code.", "known_error": "It was within 1.5 GPa of VASP's in 19 films. It depends on the quench, and isn't a prediction of a deposited film's stress.", "caution": "Some of these results are doubtful; see the notes after them.", "gpa": 10.8, "notes_on_the_results": {"caution": ["At this density the quenched network is strongly compressed, so the values below aren't those of a film that is free of stress."]}}, "thermal_conductivity": {"method": "Calculated by the harmonic theory of Allen and Feldman, in r²SCAN+rVV10 without spin, by our plane-wave PAW DFT code. That relaxed the cell's atoms again at its volume, to 0.003 eV/Å, and found its force constants by perturbation theory, at 500 eV and the k-point (¼, ¼, ¼). They were interpolated to 4×4×4 wavevectors. The long-ranged forces of the Born charges are left out in this cell, where the filled and empty levels at that k-point, which may be a defect's, lie within 0.5 eV, and the levels there are smeared by 0.05 eV. A mode's diffusivity sums its couplings to the others by the heat flux, and we gave that sum's delta function a Gaussian's standard deviation of 2.9 meV, which is four spacings of the lower half of the modes. The modes have Bose–Einstein statistics, and the structure is frozen at every temperature. Anharmonicity, the long free paths of sound waves, any electrons' heat and a film's interfaces are left out.", "known_error": "It failed its check, and can read far too low. For 17 films of silicon nitride, silicon and carbon at room temperature, it gave a median 0.7 of the measured value, and 0.4 to 1.0 for eight in ten. It told them apart no better than one constant does. Hydrogenated silicon came out at a third of the measured value, and a bulk diamond-like carbon at under a tenth. Three carbon films read 0.8 to 1.5 at room temperature, and 0.4 to 0.9 at 100 K.", "cautions": ["Some of these results are doubtful; see the notes after them."], "at_300_k_w_per_m_k": 2.18, "along_x_y_and_z_at_300_k_w_per_m_k": [2.17, 2.35, 2.03], "by_temperature_w_per_m_k": {"100 K": 0.459, "150 K": 0.904, "200 K": 1.37, "250 K": 1.81, "300 K": 2.18, "400 K": 2.76, "500 K": 3.14, "600 K": 3.4}, "notes_on_the_results": {"cautions": ["In this cell, halving or doubling the Gaussian changes the value at 300 K by 15%.", "In this cell, halving or doubling the Gaussian changes the value at 100 K by 45%."]}}, "run_times": ["r²SCAN+rVV10 relaxation, perturbation theory and Allen–Feldman sums in our DFT code (100 atoms): 293 s on 16 vCPUs (AMD EPYC)."]}